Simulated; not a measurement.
{"formula": "NiPd9Zn2", "space_group": "P4/mmm", "property": "plasma frequency and Fermi velocity", "method": {"name": "r²SCAN", "program": "The DFT code and BoltzTraP2 26.3.1", "known_error": "In our tests on 28 metals, its plasma frequencies missed the measured ones by 13% in the median and were mostly too high, most of all in the magnets Fe and FeSn, at 1.7 and 2.6 times the measured."}, "notes": ["The sums over the Fermi surface are at 300 K, without spin–orbit coupling, averaged over magnetic domains. The plasma frequency is Drude's, unscreened. All electrons are taken to have one mean free path λ, which isn't calculated. Correlations that make electrons heavier are left out.", "These are the figures of the magnetic order that is given, and can change much with that order.", "The remaining notes are on the crystal's structure and ground state.", "r²SCAN can give a metal moments that are too large, or that the real one lacks, and can choose the wrong order."], "caution": "Some of these results are doubtful; see the notes after them.", "values": {"plasma_frequency_eV": 4.36, "rms_fermi_velocity_1e5_m_per_s": 3.32, "resistivity_times_mean_free_path_1e-16_ohm_m2": 10.5, "lowest_plasma_frequency_eV": 4.03, "highest_plasma_frequency_eV": 4.51, "resistivity_times_mean_free_path_along_best_axis_1e-16_ohm_m2": 9.93, "resistivity_times_mean_free_path_along_worst_axis_1e-16_ohm_m2": 11.7, "spin_polarisation_of_current_percent": 19}, "structure": {"cell": {"a": 3.861, "c": 11.563}, "sites": [["Ni", "1a", 0, 0, 0], ["Pd", "1c", 0.5, 0.5, 0], ["Pd", "2e", 0, 0.5, 0.5], ["Pd", "2h", 0.5, 0.5, 0.331], ["Pd", "4i", 0, 0.5, 0.1635], ["Zn", "2g", 0, 0, 0.3333]], "relaxed_in": "r²SCAN", "starting_structure": "a calculated one from the Alexandria database"}, "ground_state": {"method": "r²SCAN", "program": "dft", "energy_above_hull_meV_per_atom": 41, "magnetic_order": "ferromagnetic", "kind_of_order_is_decided_in_this_method": false}, "notes_on_the_results": {"notes": ["The plasma frequency is 4.51 eV in the ab plane and 4.03 along c, with a root mean square of 4.36.", "The resistivity times λ is 9.93 × 10⁻¹⁶ Ω m² in the ab plane and 11.7 along c, with a harmonic mean of 10.5.", "The mean plasma frequency is 3.36 eV for the majority spin and 2.78 eV for the minority spin, which add in squares. In these sums the two spins have 0.36 and 0.59 states per eV and atom, with root-mean-square velocities of 4.15 and 2.68 × 10⁵ m/s. With one relaxation time, the current's spin polarisation is 19%, in favour of the majority spin.", "These figures aren't quite converged: between the two densest k-meshes that gave a result, the lowest, the middle and the highest plasma frequency differ by 0.22, 0.16 and 0.22 eV, and their root mean square by 5%.", "A check of the slopes at some points suggests that the interpolation makes the plasma frequency about 4% too low.", "The remaining notes are on the crystal's structure and ground state.", "The magnetic order is undecided, since the lowest states are too close to rank with confidence.", "In its magnetic order, a distortion shifts atoms by up to 0.03 Å, which is averaged out in the structure that is given.", "The search for the ground state has two passes, and its times and messages cover both. That descent is used where it ends clearly lower. The competing phases had no such descent, so a magnetic one may have a lower state too, which would raise the crystal against it.", "The filling of the orbitals can lower the symmetry, and so split sites and k-points that would be equivalent. The space group, polarity and names of k-points here are those of the structure with any slight distortion averaged out. To within 0.01 Å, the relaxed atoms themselves have the space group P2/m."]}, "run_times": {"this_property": ["r²SCAN single point with band energies, 9 runs (12 atoms, 572 k-points, spin-polarised): from 4.0 min (bands at 320 k-points) to 7.8 min (bands at 323 k-points) on 4 vCPUs (Intel Xeon), summing to 48 min.", "r²SCAN single point with band energies, 59 runs (12 atoms, 572 k-points, spin-polarised): from 64 s (bands at 386 k-points) to 5.1 min (bands at 385 k-points) on 16 vCPUs (Intel Xeon), summing to 1.7 h.", "BoltzTraP2, band interpolation and Boltzmann transport, 4 runs (12 atoms): from 13 s (23 bands, 118 irreducible k-points) to 61 s (24 bands, 2,313 irreducible k-points) on 4 vCPUs, summing to 2.2 min.", "BoltzTraP2, band interpolation and Boltzmann transport (12 atoms, 24 bands, 6,562 irreducible k-points): 2.1 min on 32 vCPUs (AMD EPYC).", "BoltzTraP2, band interpolation and Boltzmann transport, out of memory (12 atoms, 24 bands, 13,906 irreducible k-points): 2 s on 32 vCPUs (AMD EPYC).", "Together these used 32 vCPU-hours."]}}